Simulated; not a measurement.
{"formula": "TaCrAl", "space_group": "Imma", "property": "relaxed structure and formation energy", "method": {"name": "r²SCAN", "program": "dft", "known_error": "On magnetic metals in our tests, it missed measured formation enthalpies by 0.08 eV per atom and volumes by 2% on average. Its competing phases and elements may have used any of our builds. Put on one zero, their energies agreed within 0.13 meV per atom in nine of ten, but about one magnetic run in fifty ended in another state."}, "notes": ["A learned potential took the relaxation's first steps, and DFT finished it. No distortion of lower symmetry was looked for, except any that an order of spins or orbitals brings, so the crystal may be unstable against one.", "The values with spin–orbit coupling rest on a further run, with no atom moved and the spins started along c. All the others leave it out.", "The hull is built from a list of measured and predicted phases of these elements, in the same method. Most of those were relaxed by a learned potential and then loosely by DFT, which in a few left the potential's cell as it was.", "In our tests the cohesive energies of 22 transition metals missed by 0.4 eV per atom on average, and a compound carries its elements' errors in proportion.", "The states at the Fermi level are averaged over about 0.1 eV.", "The formation energy is relative to bcc Ta, antiferromagnetic bcc Cr and fcc Al.", "Our list of phases has no other structure of this formula, so none was compared.", "r²SCAN puts the magnetic metals Cr, Fe and Co too low in energy beside many of their compounds, so one that has been made can seem unstable, most of all where that element is among its competing phases. In our tests, the formation energies of CoSb, Co₂P, Zr₂Co, HfCo₂, FeGe, FeSi and Cr₃Si lay about 0.1 to 0.2 eV per atom above measured ones, but those of Pt's alloys with Cr or Fe (CrPt₃, FePt, FePt₃ and Fe₃Pt) lay about as far below.", "r²SCAN can give a metal moments that are too large, or that the real one lacks, and can choose the wrong order."], "structure": {"cell": {"a": 4.925, "b": 5.121, "c": 7.165}, "sites": [["Ta", "4e", 0, 0.25, 0.6316], ["Cr", "4c", 0.25, 0.25, 0.25], ["Al", "4a", 0, 0, 0]], "relaxed_in": "r²SCAN", "before_relaxation": {"source": "a calculated one from the Alexandria database", "space_group": "Imma", "cell": {"a": 4.898, "b": 5.091, "c": 7.095}, "sites": [["Ta", "4e", 0, 0.25, 0.6236], ["Cr", "4c", 0.25, 0.25, 0.25], ["Al", "4a", 0, 0, 0]]}}, "values": {"formation_energy_eV_per_atom": -0.177, "energy_above_hull_meV_per_atom": 57, "cohesive_energy_eV_per_atom": 5.19, "band_gap_eV": 0.0, "states_at_fermi_level_per_eV_per_atom": 0.59, "unenhanced_sommerfeld_coefficient_mJ_per_K2_per_mol_of_atoms": 1.39, "density_g_per_cm3": 9.55, "volume_Å3_per_atom": 15.06, "magnetic_order": "antiferromagnetic", "kind_of_order_is_decided_in_this_method": true, "net_moment_μB_per_formula_unit": 0.0, "formation_energy_with_spin_orbit_eV_per_atom": -0.181, "band_gap_with_spin_orbit_eV": 0.0, "states_at_fermi_level_with_spin_orbit_per_eV_per_atom": 0.61, "dimensions_of_bonding": 3, "is_polar": false, "nearest_neighbours_Å": {"Cr–Cr": 2.46, "Cr–Al": 2.52, "Ta–Al": 2.93}, "neighbours": {"Ta": "6 Al at 2.93 Å, 6 Cr (4 at 2.97 and 2 at 3.00 Å) and 4 Ta (2 at 2.99 and 2 at 3.18 Å)", "Cr": "2 Cr at 2.46 Å, 4 Al at 2.52 Å and 6 Ta (4 at 2.97 and 2 at 3.00 Å) [icosahedron]", "Al": "4 Cr at 2.52 Å, 2 Al at 2.56 Å and 6 Ta at 2.93 Å [icosahedron]"}, "lowest_mixture_of_other_formulas": [{"formula": "Ta2Al", "space_group": "P4_2/mnm", "share_of_atoms": 0.5, "formation_energy_eV_per_atom": -0.302, "structure_is_from": "the Materials Project"}, {"formula": "Cr4Al", "space_group": "I4/m", "share_of_atoms": 0.278, "formation_energy_eV_per_atom": -0.113, "structure_is_from": "Alexandria"}, {"formula": "CrAl", "space_group": "Pm-3m", "share_of_atoms": 0.222, "formation_energy_eV_per_atom": -0.232, "structure_is_by_analogy": true}], "energy_above_that_mixture_meV_per_atom": 57}, "run_times": {"relaxation_and_ground_state": ["The learned potential PET-OMat, first guess at the structure, which DFT may not use (6 atoms): 7 s on 4 vCPUs (Intel Xeon).", "r²SCAN single point, 10 runs (6 atoms): from 7 s (5×5×5 k-mesh, spin-polarised) to 21 s (10×10×10 k-mesh, spin-polarised) on 4 vCPUs (AMD EPYC), summing to 2.2 min.", "r²SCAN single point, 11 runs (spin-polarised): from 7 s (12 atoms, 256 k-points, light settings) to 22 s (24 atoms, 128 k-points, light settings) on 16 vCPUs (AMD EPYC), summing to 2.5 min.", "r²SCAN relaxation, 8 runs (spin-polarised): from 7 s (6 atoms, 432 k-points, 6 steps) to 53 s (24 atoms, 128 k-points, 6 steps) on 16 vCPUs, summing to 2.8 min.", "r²SCAN single point (12 atoms, 256 k-points, spin-polarised, light settings): 26 s on 16 vCPUs (AMD EPYC).", "r²SCAN single point with band energies (12 atoms, 490 k-points, bands at 220 k-points, spin-polarised): 22 s on 16 vCPUs (AMD EPYC).", "r²SCAN single point with density of states (12 atoms, 96 k-points, 768-point k-mesh for the density of states, spin-polarised): 15 s on 16 vCPUs (AMD EPYC).", "r²SCAN+SOC single point with density of states (12 atoms, 96 k-points, 768-point k-mesh for the density of states): 23 s on 16 vCPUs (AMD EPYC).", "Together these used 2.0 vCPU-hours."]}}